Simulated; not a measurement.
{"property": "core-level binding energies and their shifts (XPS)", "surface": "bare monoclinic HfO₂(-111)", "species": "H2O (water), adsorbed whole. Its O is bonded to 1 Hf of the surface. It donates 1 hydrogen bond.", "structure_from": "r²SCAN+rVV10 in our DFT code relaxed it, after a search with a learned potential. It's the lowest structure found in which the adsorbate stays whole, but the search also met a lower product of a reaction. In that functional it lies at -1.45 eV from the clean slab and the free adsorbate.", "series": ["Core levels after adsorption of the hydrides of C, N, O and F on bare monoclinic HfO₂(-111), changing the element", "Core levels after adsorption of the hydrides of group 16 on bare monoclinic HfO₂(-111), changing the element", "Core levels after adsorption of water and the alcohols, ROH, on bare monoclinic HfO₂(-111), changing the group R", "Core levels after adsorption of OHx on bare monoclinic HfO₂(-111), changing the number of H", "Core levels after adsorption of oxidants on bare monoclinic HfO₂(-111), changing the oxidant", "Core levels after adsorption of H2O on bare oxides, changing the oxide", "Core levels after adsorption of H2O on bare HfO₂, changing its form and face", "Core levels after adsorption of H2O on monoclinic HfO₂(-111), changing how the surface is ended"], "slab": "The slab was cut from the bulk crystal, with 3 trilayers, of which the lowest is held. Its back is bare and relaxed. Here its cell has 73 O, 36 Hf and 2 H in all, on 1.31 nm², which makes 0.76 of the added species per nm².", "definition": "A binding energy is the energy that takes one electron out of that atom's core shell, with the other electrons relaxed and the nuclei held, as in the main line of an X-ray photoelectron spectrum (XPS). It counts from the clean face's vacuum level, with the substrate's own lines held where they are on the clean face, as spectra are aligned in practice. A measured spectrum counts from the sample's Fermi level, and so lies several eV lower, so it's the distances between the lines here, the substrate's included, that compare with one. A shift is this line less the other, so that a positive one is a higher binding energy. Its initial-state part is the change in the depth of the shell's Kohn–Sham level without a hole, and its final-state part is the rest, which is negative where the hole is better screened. Satellites, multiplets and vibrations are left out.", "method": "Plane-wave PAW DFT in VASP 6.6.1, in r²SCAN, HSE06 and PBEsol, all on that one structure, with a cutoff of 450 eV, real-space projectors, Gaussian smearing of 0.05 eV, the Γ point, and the Coulomb kernel cut off across the vacuum. The PAW files are O, Hf_sv_GW and H. Each energy is the difference of two self-consistent total energies, with and without the hole (ΔSCF). The hole is spherical and has no spin, and the rest of the core is frozen. The runs have no spin. The electron leaves the slab. Our own classical correction turns the thin slab, with a hole in every cell, into a thick solid with one hole. It treats the hole as a charge in a layered dielectric (after Komsa and Pasquarello, Phys. Rev. Lett. 110, 095505, 2013), whose permittivity is the slab's own answer to a field in r²SCAN. With a hole the bands' fillings are held, with few or no empty bands, so VASP's warnings of too few bands and of their order are expected. The energy is minimised until a step gains under 3 meV, or for at most 16 steps (twice, if those still gain over 30), in PBEsol from the ground state's orbitals, and then in each other functional from the last one's. That aims at the state which grows out of the ground state, though where the hole pulls an empty level down, electrons can drift into it. Charges are Bader's, from critic2, and count the hole's own. They're only a rough guide to a shift, since a hole makes its atom's basin swell, and the border between two atoms of one element moves easily. So a species' gain of Bader electrons overstates what the hole draws from the slab, most of all where its atom is bonded to the surface. A bond here is a distance within about 0.4 Å of the sum of two covalent radii.", "scale": "The calculation gives only differences, so each functional is made to match one measured line of each element, which no shift depends on: O 1s at 539.9 eV in H2O gas (as given by Ozaki et al., 2016); Hf 4f7/2 at 14.2 eV from the Fermi level in hafnium (as given by the X-Ray Data Booklet), with HSE06 made to match r²SCAN on HfCl4 gas instead. ", "known_errors": "Our lab check was on OH, water and small molecules on oxides, half of them on TiO₂. r²SCAN missed 14 measured shifts between two lines of one element in one sample by 0.30 eV on average, or 11% of their mean size (HSE06 by 0.31 eV and PBEsol by 0.29 eV), and by 1.1 at most, and had the right sign in 14 of the 14 of 0.2 eV or more. It missed 4 distances between lines of unlike elements by 0.34 eV on average, or 0.16% (HSE06 by 0.26 eV and PBEsol by 0.53 eV), and by 0.5 at most. That met our own marks. It had no case like this one, with such a species on this sort of substrate, so these values' errors may be larger. A transition metal's own line in a compound is less sure: r²SCAN missed 6 measured shifts of Ti, Cr, Fe and Co between gases by 0.45 eV on average, or 18% (HSE06 by 0.30 eV). The scale of Hf is set in a metallic crystal, and carries over to other materials less well. On such scales r²SCAN's binding energies of gases were off from measurements by -0.1 to +0.1 eV for Sn, -1.2 to -0.3 eV for Ti, -1.1 to -0.3 eV for Cr, +0.3 to +0.4 eV for Fe and +0.2 to +0.9 eV for Co (at most 0.3%), and no other element was tested. A distance between such a line and another element's has that error too, and shifts between like compounds should be surer. On the molecules by which we chose the PAW files, r²SCAN's shifts differed on average from those of all-electron PySCF, whose whole core relaxes, by 0.03 eV for O (2%; 8 molecules; 0.05 eV in the final-state part alone) and 0.04 eV for Hf (2%; 3 molecules; 0.25 eV in the final-state part alone). In tests on a few insulators and semiconductors, a line moved by 0.03 eV on average and 0.16 at most with the holes twice as far apart, at the same coverage (21 holes, in PBEsol); by 0.03 eV on average and 0.10 at most with a thicker slab (9 holes, in PBEsol); by 0.01 eV on average and 0.08 at most with a finer k-mesh (15 holes, in PBEsol); by 0.03 eV on average and 0.13 at most with a cutoff of 600 eV and exact projectors (9 holes, in r²SCAN). Between our thin slabs of one compound, the distance of the substrate's own lines from each other varies by up to about 0.4 eV (0.7 in SrTiO₃). No shift of a surface species from a free molecule was checked against measurements, and such a one also has the error of the face's vacuum level. The lines are for this coverage, and include the field of the species in the other cells. In three PBEsol tests outside metals, a quarter of the coverage moved a line by 0.14 to 0.37 eV, or 14 to 27% of the species' change to the vacuum level. A line also depends on its structure: bonds 0.02 Å shorter moved one molecule's Hf 4f by 0.22 eV.", "substrate": {"about": "Its own lines are of a hole on one atom near the clean slab's middle, which is only 4 Å under its outermost atoms, moved by their initial-state shifts to the mean of that element's atoms there.", "binding_energy_eV": {"Hf 4f7/2": {"r²SCAN": 21.57, "HSE06": 21.54, "PBEsol": 21.24}, "O 1s": {"r²SCAN": 535.48, "HSE06": 535.48, "PBEsol": 535.65}}, "standard_deviation_of_those_atoms'_levels_in_r²SCAN_eV": {"Hf": 0.1, "O": 0.33}, "electronic_permittivity_in_the_slab's_middle_in_r²SCAN": 4.5, "change_of_the_vacuum_level_from_the_clean_face's_in_r²SCAN_eV": -0.21}, "lines": [{"line": "O 1s", "atom": "O1", "which_is": "O in H2O, bonded to 2 H, and to Hf of the surface", "atoms_like_it_with_itself": 1, "bond_lengths_ang": {"H": [0.96, 1.06], "surface Hf": [2.22]}, "hydrogen_bonds": ["donated to O, 1.45 Å from the H"], "height_over_the_clean_face's_outermost_heavy_atom_ang": 0.7, "binding_energy_eV": {"r²SCAN": 538.21, "HSE06": 538.2, "PBEsol": 538.17}, "shifts": [{"from": "the substrate's own line", "eV": {"r²SCAN": 2.73, "HSE06": 2.71, "PBEsol": 2.52}, "initial-state_part_in_r²SCAN_eV": 1.07, "final-state_part_in_r²SCAN_eV": 1.66}, {"from": "free H2O's O bonded to 2 H", "eV": {"r²SCAN": -1.69, "HSE06": -1.7, "PBEsol": -1.73}, "initial-state_part_in_r²SCAN_eV": 1.03, "final-state_part_in_r²SCAN_eV": -2.72}], "in_r²SCAN": {"bader_charge_without_and_with_the_hole_e": [-1.3, null], "species'_gain_of_bader_electrons_with_the_hole": 0.25, "correction_for_the_hole's_images_already_included_eV": 2.38}}, {"line": "Hf 4f7/2", "atom": "Hf2", "which_is": "surface Hf bonded to 6 O, and to O of the species", "atoms_like_it_with_itself": 1, "bond_lengths_ang": {"O": [2.08, 2.11, 2.12, 2.13, 2.17, 2.2], "species O": [2.22]}, "height_over_the_clean_face's_outermost_heavy_atom_ang": -1.3, "binding_energy_eV": {"r²SCAN": 21.66, "HSE06": 21.65, "PBEsol": 21.32}, "shifts": [{"from": "the substrate's own line", "eV": {"r²SCAN": 0.09, "HSE06": 0.11, "PBEsol": 0.08}, "initial-state_part_in_r²SCAN_eV": -0.04, "final-state_part_in_r²SCAN_eV": 0.13}], "in_r²SCAN": {"bader_charge_without_and_with_the_hole_e": [2.65, 2.79], "correction_for_the_hole's_images_already_included_eV": 2.14}}], "agreement_of_the_functionals": {"shifts_whose_sign_they_agree_on": 2, "shifts_whose_sign_they_disagree_on": 0, "other_shifts_within_0.1_eV_of_zero_in_one_or_more": 1, "their_mean_span": "0.09 eV, or 6% of the shifts' mean size"}, "clean_face's_top_atoms'_binding_energies_in_r²SCAN_eV": ["O bonded to 2 Hf, 0.0 Å deep: 534.35", "Hf bonded to 6 O, 1.4 Å deep: 21.67", "O bonded to 3 Hf, 0.5 Å deep: 535.17", "Hf bonded to 7 O, 1.4 Å deep: 21.33", "O bonded to 4 Hf, 2.2 Å deep: 535.37", "O bonded to 3 Hf, 1.0 Å deep: 535.04", "O bonded to 3 Hf, 2.5 Å deep: 535.28"], "structure": {"about": "In Å, with z along the outward normal. The atoms with lines are numbered, and the rest of the species and the slab's nearest atoms follow.", "cell_ang": [[11.87, 0.0, 0.0], [-4.945, 11.033, 0.0], [0.0, 0.0, 20.0]], "atoms": ["O1 0.00 0.00 0.00", "Hf2 0.35 0.84 -2.02", "H -0.52 -0.91 -0.16", "H 0.80 -0.19 0.49", "O -1.24 -2.06 -0.67", "O -1.66 0.28 -1.97", "O 0.79 -1.14 -2.63", "O 1.55 2.40 -2.79", "O -0.77 2.61 -1.72", "O 2.35 0.43 -1.28", "O -0.01 0.79 -4.19", "Hf -2.87 -1.34 -1.64", "Hf -0.20 -3.05 -2.14", "O 1.63 -3.12 -1.12", "Hf 1.13 -1.03 -4.71", "Hf -2.79 2.07 -1.88", "Hf 2.85 -1.59 -1.86", "Hf 1.29 2.39 -4.94", "Hf 0.43 4.29 -2.10", "Hf 3.44 2.33 -1.60", "O 2.41 0.54 -4.89", "O -1.95 -2.26 -3.15"]}, "run_times": ["the ground state of a slab in VASP, in PBEsol and then r²SCAN and then HSE06, with its answer to a field (111 atoms): 3,269 s on 16 vCPUs (AMD EPYC).", "a core hole of a slab in VASP, in PBEsol and then r²SCAN and then HSE06, 2 runs (111 atoms): 1,603 to 1,655 s each on 16 vCPUs (AMD EPYC)."]}